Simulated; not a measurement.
{"formula": "HgCdSe2", "space_group": "Cm", "property": "phonon spectrum", "method": {"name": "harmonic phonons by finite displacements in r²SCAN+rVV10", "program": "Our DFT code for the forces and phonopy 4.13 for the interpolation, with our own scripts for the force constants and sums", "known_error": "In our tests of r²SCAN, 11 of 136 crystals with a measured structure had an imaginary mode, and in 7 crystals whose lowest mode was at 20i to 73i cm⁻¹, VASP's lay within 9 cm⁻¹ of it."}, "notes": ["The force constants are from frozen waves at 6 distinct wavevectors, on a superlattice that is at least 8 Å across. The softest waves were calculated again with more k-points.", "The band gap in r²SCAN+rVV10 is too small for Born charges, so the LO–TO splitting is left out near Γ, and the top of each band of modes may be too low. So may the highest frequency, and any gap between the bands may be too wide or not be real.", "A negative frequency is an imaginary one.", "Wavevectors q are in the reciprocal axes of the conventional cell.", "The values leave out spin–orbit coupling.", "The remaining notes are on the crystal's structure and ground state.", "With spin–orbit coupling a gap in r²SCAN+rVV10 is usually too narrow, so it needn't be nearer the real one than the gap without."], "caution": "Some of these results are doubtful; see the notes after them.", "values": {"has_imaginary_modes": null, "highest_frequency_cm-1": 194, "optical_frequencies_at_gamma_cm-1": [17, 21, 25, 33, 37, 38, 94, 102, 111, 139, 143, 148, 153, 159, 172, 174, 178, 180, 183, 188, 189], "frequencies_at_zone_boundary_cm-1": {"q = (1/2, 1/2, 1/2)": [13, 18, 19, 23, 29, 31, 43, 44, 95, 104, 111, 122, 155, 160, 165, 166, 169, 173, 176, 179, 181, 185, 189, 189], "q = (1, 0, 0)": [15, 17, 18, 20, 24, 26, 27, 29, 74, 75, 102, 116, 142, 150, 152, 155, 162, 173, 175, 176, 183, 185, 190, 191], "q = (1, 0, 1/2)": [19, 19, 26, 28, 29, 35, 37, 39, 77, 86, 92, 103, 143, 154, 156, 162, 166, 168, 176, 180, 184, 185, 187, 190], "q = (0, 0, 1/2)": [19, 20, 22, 29, 31, 35, 39, 44, 61, 73, 100, 110, 143, 147, 154, 163, 168, 168, 176, 180, 183, 185, 191, 193], "q = (1/2, 1/2, 0)": [19, 21, 29, 33, 37, 40, 46, 48, 90, 102, 107, 117, 156, 162, 166, 167, 171, 173, 175, 178, 184, 186, 191, 192]}, "dispersion_cm-1": {"(ζ, 0, 0)": {"ζ = 0": [0, 0, 0, 17, 21, 25, 33, 37, 38, 94, 102, 111, 139, 143, 148, 153, 159, 172, 174, 178, 180, 183, 188, 189], "ζ = 1/4*": [7, 7, 17, 20, 22, 25, 33, 35, 38, 94, 102, 111, 140, 147, 149, 152, 159, 171, 173, 178, 181, 182, 188, 190], "ζ = 1/2*": [12, 13, 17, 20, 25, 31, 32, 32, 44, 92, 101, 113, 140, 150, 151, 153, 160, 169, 173, 177, 182, 182, 188, 193], "ζ = 3/4*": [15, 17, 17, 19, 25, 26, 28, 30, 60, 85, 102, 115, 141, 150, 151, 154, 162, 172, 174, 176, 183, 183, 188, 194], "ζ = 1": [15, 17, 18, 20, 24, 26, 27, 29, 74, 75, 102, 116, 142, 150, 152, 155, 162, 173, 175, 176, 183, 185, 190, 191]}, "(0, ζ, 0)": {"ζ = 0": [0, 0, 0, 17, 21, 25, 33, 37, 38, 94, 102, 111, 139, 143, 148, 153, 159, 172, 174, 178, 180, 183, 188, 189], "ζ = 1/4*": [-15, 14, 20, 28, 31, 42, 45, 55, 62, 97, 104, 112, 148, 154, 158, 161, 163, 171, 172, 174, 182, 187, 189, 191], "ζ = 1/2*": [15, 23, 26, 33, 38, 41, 46, 48, 89, 103, 107, 116, 156, 164, 165, 167, 171, 173, 174, 180, 185, 186, 191, 191], "ζ = 3/4*": [5, 13, 19, 28, 37, 39, 50, 54, 83, 86, 104, 112, 154, 158, 159, 163, 166, 169, 172, 175, 185, 187, 190, 190], "ζ = 1": [15, 17, 18, 20, 24, 26, 27, 29, 74, 75, 102, 116, 142, 150, 152, 155, 162, 173, 175, 176, 183, 185, 190, 191]}, "(0, 0, ζ)": {"ζ = 0": [0, 0, 0, 17, 21, 25, 33, 37, 38, 94, 102, 111, 139, 143, 148, 153, 159, 172, 174, 178, 180, 183, 188, 189], "ζ = 1/8*": [4, 8, 17, 19, 26, 26, 33, 36, 39, 93, 101, 111, 140, 144, 151, 153, 160, 170, 175, 178, 180, 185, 188, 190], "ζ = 1/4*": [11, 15, 18, 27, 31, 33, 34, 38, 42, 87, 100, 111, 141, 145, 153, 158, 163, 168, 175, 177, 180, 186, 190, 191], "ζ = 3/8*": [18, 18, 19, 30, 31, 35, 36, 44, 52, 79, 100, 110, 143, 147, 153, 162, 167, 168, 176, 178, 180, 186, 191, 193], "ζ = 1/2": [19, 20, 22, 29, 31, 35, 39, 44, 61, 73, 100, 110, 143, 147, 154, 163, 168, 168, 176, 180, 183, 185, 191, 193]}}, "density_of_states": {"bin_width_cm-1": 10, "percent_of_modes": [1, 6, 9, 9, 6, 2, 1, 1, 2, 3, 5, 3, 0, 0, 2, 8, 12, 10, 13, 4], "percent_imaginary": 1.2}, "mean_frequency_cm-1": null, "zero_point_energy_meV_per_atom": null, "vibrational_entropy_J_per_K_mol_atoms": null, "isochoric_heat_capacity_J_per_K_mol_atoms": null}, "structure": {"cell": {"a": 14.368, "b": 4.334, "c": 7.486, "beta": 100.07}, "sites": [["Hg", "2a", 0, 0, 0], ["Hg", "2a", 0.2498, 0, 0.747], ["Cd", "2a", 0.5001, 0, 0.4979], ["Cd", "2a", 0.7504, 0, 0.2469], ["Se", "2a", 0.1885, 0, 0.0624], ["Se", "2a", 0.4379, 0, 0.8098], ["Se", "2a", 0.6865, 0, 0.5573], ["Se", "2a", 0.9371, 0, 0.3139]], "relaxed_in": "r²SCAN+rVV10", "starting_structure": "a calculated one from the Alexandria database"}, "ground_state": {"method": "r²SCAN+rVV10", "program": "our DFT code", "energy_above_hull_meV_per_atom": 17, "magnetic_order": "none"}, "notes_on_the_results": {"notes": ["With so small a gap the electrons are smeared by 0.15 eV, as a metal's are, which can put some of them across it.", "It isn't settled whether any mode is imaginary. Although no mode is imaginary at the wavevectors that were calculated, the interpolation makes 1.2% of the modes between them imaginary, down to 18i cm⁻¹. Calculated directly at q = (1/4, 1/4, 1/4), where it gave 16i, the lowest mode is 18 cm⁻¹. The interpolation dips at q = (1, 1/3, −1/3) too, where there is no direct result.", "The zone's boundary is listed only where a wave doubles the cell. The softest mode there has 83% of its kinetic energy on Hg and 15% on Se. Hg moves furthest.", "The sums over the modes don't count as values, since they need every mode to be real, which is in doubt. With every imaginary mode, which is 1.2% of all, taken as a real one of the same size, the sums over the zone give a mean frequency of 112 cm⁻¹, a zero-point energy of 20.8 meV per atom, and at 298 K an entropy of 48.1 and a heat capacity of 24.2 J/(K·mol of atoms). The lowest gap in the spectrum runs from 122 to 139 cm⁻¹.", "The dispersion's lines are in the reciprocal axes of the conventional cell, and run from Γ up to the wave that doubles the primitive cell. A point with * is interpolated, which is least sure for the lowest branches, and can make a real mode imaginary. On a superlattice under 10 Å across, a low mode with * can be off by half or more, as one was in our test of HfVGe. Here the interpolation may well make the lowest modes too soft. Without the LO–TO splitting, its longitudinal modes may be too low at ζ = 0, and any interpolated point is less sure.", "The remaining notes are on the crystal's structure and ground state.", "In r²SCAN+rVV10, a gap as narrow as this crystal's is often half the real one, or less."]}, "run_times": {"this_property": ["Our DFT code, r²SCAN+rVV10 single point, 198 runs: from 19 s (8 atoms, 480 k-points) to 4.0 min (32 atoms, 108 k-points) on 16 vCPUs (AMD EPYC), summing to 4.8 h.", "phonopy, phonon spectrum and thermal properties from given force constants (8 atoms): 2 s on 4 vCPUs (AMD EPYC).", "phonopy, phonon density of states from given force constants (8 atoms): 3 s on 4 vCPUs (Intel Xeon).", "phonopy, phonon dispersion from given force constants (8 atoms): 3 s on 4 vCPUs (Intel Xeon).", "Together these used 76 vCPU-hours."]}}